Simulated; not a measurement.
{"formula": "Ag6Au5Zn", "space_group": "C2/m", "property": "orbital make-up of the electronic states", "method": {"name": "r²SCAN, with Löwdin's projections of the states", "program": "our DFT code", "known_error": "In our tests on 61 crystals, our DFT code and VASP agreed within 0.05 eV on a centre and 1 point on a share nine times in ten, but another choice of orbitals often changes a share by 10 to 60% of itself, and typically moves a centre by 0.1 eV, or by 0.3 for an early metal's d and 0.7 for a metal's p."}, "notes": ["Our DFT code projects the states on free atoms' orbitals, made orthogonal by Löwdin's method, and our own script averages over energy, so counts and shares are approximate.", "A shell's centre is the mean energy of the middle 80% of its filled states, over all its element's atoms, and its marks are the means around their 10% and 90% points. Its count includes its share of the bonds, so a formally empty shell has one too.", "In our tests against measurement (in arXiv:1505.05245 and arXiv:2007.11150), r²SCAN put the d states of Zn and Cd 1.6 to 3.2 eV too high.", "Energies are from the Fermi level, and states are counted down to −12 eV, or −17 for Zn 3d. A shell may have gaps between its marks, so its centre is a mean and needn't be a level. Weight in a distant band can pull a mark far out, and the centre too.", "Densities of states are of both spins, and are converged to about 5%, except beside narrow peaks and in dips. Those at the Fermi level are averaged over about 0.1 eV, so beside a steep edge they take in its tail.", "These states are calculated without spin–orbit coupling, which would split Au 5d."], "caution": "Some of these results are doubtful; see the notes after them.", "structure": {"cell": {"a": 9.602, "b": 8.606, "c": 5.029, "beta": 99.32}, "sites": [["Ag", "4i", 0.2497, 0, 0.7433], ["Ag", "8j", 0.2488, 0.335, 0.7501], ["Au", "2a", 0, 0, 0], ["Au", "4g", 0, 0.3377, 0], ["Au", "4h", 0, 0.1741, 0.5], ["Zn", "2d", 0, 0.5, 0.5]], "relaxed_in": "r²SCAN", "starting_structure": "a calculated one from the Alexandria database"}, "values": {"filled_shells": {"Ag 4d": {"electrons_per_atom": 9.9, "centre_eV": -4.82, "lower_mark_eV": -6.3, "upper_mark_eV": -3.2}, "Au 5d": {"electrons_per_atom": 9.8, "centre_eV": -4.46, "lower_mark_eV": -6.3, "upper_mark_eV": -2.7}, "Zn 3d": {"electrons_per_atom": 10.0, "centre_eV": -7.73, "lower_mark_eV": -7.8, "upper_mark_eV": -7.0}}, "states_at_the_fermi_level_per_eV_per_atom": 0.28, "mean_states_per_eV_per_atom_in_ranges_from_the_fermi_level": {"−1.5 to 0 eV": 0.26, "−0.3 to 0 eV": 0.26, "0 to 0.3 eV": 0.27, "0 to 1.5 eV": 0.26}, "shares_at_the_fermi_level_percent": {"Au 5d": 13, "Ag 4d": 7, "the rest": 79}, "states_at_the_fermi_level_per_eV_per_atom_of_its_element": {"Ag 4d": 0.04, "Au 5d": 0.09, "Zn 3d": 0.005}}, "ground_state": {"method": "r²SCAN", "program": "our DFT code", "energy_above_hull_meV_per_atom": 29, "magnetic_order": "none"}, "notes_on_the_results": {"notes": ["Within 1.5 eV of the Fermi level the density of states, per eV and atom and averaged over about 0.1 eV, is highest (0.28) at +0.05 eV. Within 1.5 eV of the Fermi level it is lowest (0.24) at +0.40 eV.", "The rest of the states lies in shells that aren't named, such as most elements' outer s, or in no orbital, as between the atoms. At the Fermi level it is so large that the named shells are a poor description. Most metals' empty p shells aren't projected on, so their neighbours' counts and shares take in part of that weight.", "The remaining notes are on the crystal's structure and ground state.", "Another structure of this formula, one from Alexandria in space group Immm, lies 8 meV per atom below the crystal."]}, "run_times": {"this_property": ["Our DFT code, r²SCAN single point with density of states (12 atoms, 252 k-points, 1,573-point k-mesh for the density of states): 94 s on 16 vCPUs (Intel Xeon)."]}}